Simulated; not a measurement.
{"formula": "BaAu2SnTe4", "space_group": "I222", "property": "orbital make-up of the electronic states", "method": {"name": "r²SCAN+rVV10, with Löwdin's projections of the states", "program": "our DFT code", "known_error": "In our tests on 61 crystals, our DFT code and VASP agreed within 0.05 eV on a centre and 1 point on a share nine times in ten, but another choice of orbitals often changes a share by 10 to 60% of itself, and typically moves a centre by 0.1 eV, or by 0.3 for an early metal's d and 0.7 for a metal's p."}, "notes": ["Our DFT code projects the states on free atoms' orbitals, made orthogonal by Löwdin's method, and our own script averages over energy, so counts and shares are approximate.", "A shell's centre is the mean energy of the middle 80% of its filled states, over all its element's atoms, and its marks are the means around their 10% and 90% points. Its count includes its share of the bonds, so a formally empty shell has one too.", "Energies are from the valence-band top, and states are counted down to −12 eV, or −17 for Ba 5p, Sn 5s, Sn 5p, Te 5s and Te 5p. A shell may have gaps between its marks, so its centre is a mean and needn't be a level. Weight in a distant band can pull a mark far out, and the centre too.", "The shares of the highest filled and the lowest empty state are means over any states that are degenerate with them. Those within 0.3 eV can differ, since a flatter band nearby can outweigh that state.", "The rest of the states lies in shells that aren't named, such as most elements' outer s, or in no orbital, as between the atoms. Most metals' empty p shells aren't projected on, so their neighbours' counts and shares take in part of that weight.", "The empty d shell of Ba is projected on for the shares, and not for the counts.", "The d shell of Ba is wide enough to take in part of the neighbours' states, so its weight in the filled states can be too high.", "The remaining notes are on the crystal's structure and ground state.", "The ground state's two gaps alone don't show whether spin–orbit coupling has inverted the bands.", "Without spin–orbit coupling, a narrow gap in r²SCAN+rVV10 of a compound of Sb, Te, Hg or Tl can be too wide as well as too narrow."], "structure": {"cell": {"a": 7.363, "b": 8.464, "c": 8.786}, "sites": [["Ba", "2a", 0, 0, 0], ["Au", "4j", 0, 0.5, 0.167], ["Sn", "2c", 0, 0, 0.5], ["Te", "8k", 0.2199, 0.1892, 0.3184]], "relaxed_in": "r²SCAN+rVV10", "starting_structure": "a calculated one from the Alexandria database"}, "values": {"filled_shells": {"Ba 5p": {"electrons_per_atom": 6.0, "centre_eV": -13.93, "lower_mark_eV": -14.0, "upper_mark_eV": -13.6}, "Au 5d": {"electrons_per_atom": 9.8, "centre_eV": -3.65, "lower_mark_eV": -4.9, "upper_mark_eV": -2.1}, "Sn 5s": {"electrons_per_atom": 1.4, "centre_eV": -8.45, "lower_mark_eV": -12.3, "upper_mark_eV": -5.6}, "Sn 5p": {"electrons_per_atom": 2.3, "centre_eV": null, "lower_mark_eV": null, "upper_mark_eV": -2.1}, "Te 5s": {"electrons_per_atom": 1.8, "centre_eV": -11.39, "lower_mark_eV": -12.3, "upper_mark_eV": -7.2}, "Te 5p": {"electrons_per_atom": 4.6, "centre_eV": -2.79, "lower_mark_eV": -5.5, "upper_mark_eV": -1.2}}, "shares_within_0.3_eV_of_the_valence_band_top_percent": {"Te 5p": 41, "Au 5d": 22, "Te 5s": 2, "Sn 5p": 2, "Ba 5d": 1, "the rest": 32}, "shares_within_0.3_eV_of_the_conduction_band_bottom_percent": {"Te 5p": 46, "Sn 5s": 27, "Ba 5d": 13, "Au 5d": 4, "Sn 5p": 1, "the rest": 8}, "shares_of_the_highest_filled_state_percent": {"Te 5p": 37, "Au 5d": 21, "Te 5s": 2, "Sn 5p": 1, "the rest": 38}, "shares_of_the_lowest_empty_state_percent": {"Te 5p": 43, "Sn 5s": 28, "Ba 5d": 16, "Au 5d": 5, "the rest": 8}}, "ground_state": {"method": "r²SCAN+rVV10", "program": "our DFT code", "energy_above_hull_meV_per_atom": 37, "magnetic_order": "none"}, "notes_on_the_results": {"notes": ["Part of Sn 5p lies far down, among the s bands, which pull its lower mark down to −11.5 eV, and can pull its centre too, which comes out at −4.90 eV, so neither is given as a value.", "The highest energy at which Ba 5p holds most of the states is −13.88 eV, and the next band begins 1.15 eV above that.", "These states are calculated without spin–orbit coupling, which would split Au 5d, Ba 5p, Sn 5p and Te 5p, and could mix or swap the make-up of the band edges."]}, "run_times": {"this_property": ["Our DFT code, r²SCAN+rVV10 single point with density of states, 2 runs (8 atoms, 6×6×6 k-mesh, 10×10×10 k-mesh for the density of states): 37 to 53 s each on 16 vCPUs (AMD EPYC).", "Of these, the runs added for the analysis of the shells (methods run: r²SCAN+rVV10) used 9.9 vCPU-minutes.", "Of these, the runs added for the analysis of the band edges (methods run: r²SCAN+rVV10) used 14 vCPU-minutes.", "A calculation may also rest on runs that weren't added for it."]}}